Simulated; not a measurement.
{"material": "amorphous Si₆₆H₃₄ at 1.916 g/cm³", "family": "covalent amorphous films", "design": {"base": "Si", "second": "H", "second_percent": 34, "third": null, "third_percent": 0, "fourth": null, "fourth_percent": 0, "packing": 89}, "nominal_atomic_percent": {"H": 34.0, "Si": 66.0}, "method": "One cell of this glass, which learned potentials quenched from the melt and DFT then relaxed. One cell's values scatter about the glass's. Springs hindered gas molecules from forming while it was hot, and where there is Si they also hinder any O from bonding to C or H. The density is an input. So fast a quench leaves far more dangling bonds than a real film has, and the composition may really crystallise or unmix. VASP then calculated the cells in r²SCAN+rVV10 at one k-point, without spin. A cell counts as relaxed if no force is over 0.15 eV/Å. A learned potential proposes how the ions follow a strain or a field, and directions in which it slides are pinned. That can leave one cell's modulus a fifth too high. The moduli are Voigt's averages, an upper bound. Neighbours are counted within 0.4 Å of the sum of their covalent radii but not across four-membered rings, and their means are over the atoms other than hydrogen. The mean bond length averages each kind of bond's median, and leaves out bonds to hydrogen. The formation energy is from the elements' crystals and molecules, whose runs had their own cutoff and k-meshes, with no correction. The electrons' responses are plain r²SCAN's. The spectrum is of independent electrons on a finer mesh, with the empty bands raised by HSE06's shift. The index is at 633 nm, from ε∞ in a finite field, with that spectrum's dispersion. A defect's absorption can pull a cell's index below √ε∞.", "check_against_measurements": {"summary": "Against measurements on deposited films, at their measured densities, this method's mean error, and its root-mean-square error in a change, were: Young's modulus 15% high and 31% (9 cases, and 4 with no value); index 31% high and 76% (10 cases, and 7 with no value); dielectric constant κ 4% low and 23% (13 cases, and 1 with no value). Over amorphous materials of all sorts, they were 1% high and 2% for 50 bond lengths, and 1% high and 13% for 53 coordination numbers. The index did no better than predicting no change. No formation energy or thermal conductivity was compared.", "properties": {"Young's modulus": {"bar": "missed, with an error in a change of 31%, against a bar of 22% and 143% for predicting no change", "least_change_taken_as_resolved": "37%"}, "dielectric constant κ": {"bar": "missed, with an error in a change of 23%, against a bar of 15% and 40% for predicting no change", "least_change_taken_as_resolved": "27%"}, "mean bond length": {"bar": "missed, with an error in a change of 2.7% among films, against a bar of 2% and 22% for predicting no change", "least_change_taken_as_resolved": "4%"}, "mean coordination number": {"bar": "missed, with an error in a change of 13% (15% among films), against a bar of 10% and 69% for predicting no change", "least_change_taken_as_resolved": "17%"}}, "failed": {"refractive index": "an error in a change of 76%, against a bar of 3.5% and 18% for predicting no change"}}, "atoms_in_the_cell": {"H": 44, "Si": 85}, "density_g_per_cm3": 1.916, "youngs_modulus_gpa": 62.081, "mean_coordination": 4.0, "mean_bond_length_angstrom": 2.347, "formation_energy_ev_per_atom": 0.196, "pressure_gpa": 0.845, "bulk_modulus_gpa": 38.683, "shear_modulus_gpa": 25.185, "hse06_gap_between_levels_at_gamma_ev": 0.158, "failures": ["It gave no response to a field. Its gap in r²SCAN is under 0.25 eV, which is too narrow for a finite field."], "structure_from_the_learned_potential": {"cubic_cell_side_angstrom": 12.821, "positions_angstrom": {"H": [[8.834, 11.425, 7.916], [10.841, 12.287, 8.06], [12.512, 2.184, 7.39], [2.05, 2.589, 7.147], [3.364, 3.956, 5.975], [3.145, 7.767, 5.052], [6.778, 1.242, 9.492], [0.952, 5.671, 6.455], [10.548, 6.656, 4.264], [6.473, 9.563, 12.609], [5.292, 3.37, 10.135], [2.967, 12.555, 6.247], [0.009, 2.637, 4.252], [1.863, 11.861, 9.748], [4.383, 11.808, 7.625], [2.463, 4.805, 3.965], [10.756, 6.901, 8.722], [0.995, 9.57, 0.662], [1.54, 7.641, 9.364], [11.878, 4.273, 5.112], [5.125, 7.256, 9.885], [2.657, 9.369, 10.318], [4.971, 2.425, 8.194], [2.729, 1.852, 4.39], [3.089, 5.912, 8.896], [1.365, 0.416, 7.314], [7.708, 8.243, 7.513], [2.292, 6.842, 2.782], [12.705, 4.609, 3.135], [0.773, 11.051, 6.665], [8.895, 7.948, 9.902], [6.685, 6.841, 8.596], [0.152, 10.075, 9.533], [10.687, 9.213, 7.117], [3.79, 9.549, 8.051], [4.954, 5.172, 8.775], [2.964, 9.957, 2.853], [6.779, 8.938, 9.672], [6.865, 12.231, 6.854], [2.155, 3.13, 10.752], [0.837, 8.568, 4.934], [5.006, 1.074, 9.596], [8.284, 5.938, 9.917], [3.033, 10.506, 5.11]], "Si": [[9.329, 12.737, 3.441], [10.569, 1.322, 12.678], [10.544, 3.912, 9.826], [5.721, 11.358, 11.604], [6.392, 0.536, 5.999], [5.13, 7.713, 2.583], [7.522, 11.821, 0.392], [6.952, 1.149, 0.972], [9.407, 9.147, 2.281], [3.115, 8.855, 11.641], [4.898, 1.73, 12.775], [3.07, 1.2, 1.306], [9.25, 2.49, 8.545], [0.212, 10.661, 0.017], [10.864, 1.373, 2.2], [12.186, 9.835, 10.776], [10.682, 8.124, 4.052], [0.207, 1.753, 3.075], [1.052, 7.309, 2.099], [3.059, 4.188, 2.746], [11.114, 12.783, 6.681], [4.086, 5.423, 12.248], [9.031, 5.229, 10.987], [6.893, 8.144, 12.359], [8.164, 1.385, 4.819], [7.646, 3.889, 7.652], [3.843, 10.664, 0.031], [10.487, 3.757, 4.985], [4.905, 7.375, 11.343], [12.27, 10.969, 3.394], [11.989, 2.767, 11.358], [4.569, 0.436, 10.856], [0.289, 4.188, 0.044], [5.772, 9.643, 5.606], [10.94, 5.546, 8.126], [6.132, 5.608, 8.002], [1.394, 7.605, 12.64], [7.862, 6.429, 5.099], [5.68, 5.81, 5.696], [12.233, 7.612, 11.482], [7.393, 7.892, 1.781], [5.898, 10.87, 3.537], [9.939, 1.923, 6.331], [4.645, 5.538, 1.692], [1.715, 6.165, 9.418], [4.282, 9.835, 2.155], [4.629, 7.713, 4.888], [6.414, 10.374, 9.567], [4.938, 10.439, 7.712], [9.836, 11.906, 12.653], [7.605, 2.555, 2.798], [8.959, 8.409, 11.316], [8.454, 11.512, 9.351], [10.275, 6.701, 12.291], [1.165, 2.155, 10.193], [9.828, 3.394, 2.681], [9.942, 9.382, 5.831], [5.394, 3.68, 11.584], [1.819, 5.521, 11.699], [6.791, 4.523, 1.823], [11.099, 10.667, 1.348], [0.062, 8.746, 3.667], [0.395, 5.186, 7.757], [8.167, 0.978, 9.93], [10.172, 5.532, 1.625], [12.445, 5.468, 1.951], [8.233, 6.052, 2.791], [7.797, 8.577, 6.062], [0.524, 12.493, 6.349], [3.064, 11.98, 4.883], [8.381, 1.942, 12.135], [1.551, 2.897, 1.503], [0.856, 2.897, 7.968], [0.994, 12.599, 4.026], [2.254, 0.123, 10.699], [5.859, 2.524, 7.003], [2.055, 12.222, 0.089], [9.252, 5.096, 6.415], [8.001, 11.005, 2.53], [4.705, 3.696, 5.372], [5.053, 0.097, 4.177], [9.944, 10.489, 10.844], [7.537, 4.111, 12.367], [3.962, 2.134, 3.566], [10.53, 11.412, 4.928]]}}, "structure_relaxed_by_dft": {"cubic_cell_side_angstrom": 12.821, "positions_angstrom": {"H": [[8.839, 11.434, 7.909], [10.773, 12.339, 8.048], [12.523, 2.171, 7.384], [2.087, 2.589, 7.148], [3.356, 3.944, 6.014], [3.135, 7.768, 5.016], [6.752, 1.251, 9.503], [0.987, 5.678, 6.484], [10.549, 6.638, 4.336], [6.423, 9.546, 12.637], [5.348, 3.414, 10.084], [2.94, 12.394, 6.311], [12.816, 2.598, 4.292], [1.895, 11.822, 9.767], [4.405, 11.827, 7.674], [2.548, 4.814, 3.978], [10.749, 6.928, 8.688], [0.986, 9.579, 0.641], [1.535, 7.633, 9.4], [11.892, 4.314, 5.106], [5.102, 7.283, 9.869], [2.655, 9.396, 10.318], [4.974, 2.435, 8.174], [2.692, 1.823, 4.429], [3.082, 5.892, 8.904], [1.353, 0.432, 7.279], [7.712, 8.239, 7.521], [2.339, 6.855, 2.787], [12.737, 4.613, 3.158], [0.672, 11.048, 6.647], [8.892, 7.943, 9.872], [6.617, 6.887, 8.541], [0.147, 10.076, 9.513], [10.668, 9.256, 7.144], [3.777, 9.532, 8.052], [4.91, 5.153, 8.743], [2.935, 9.93, 2.826], [6.806, 8.923, 9.689], [6.94, 12.215, 6.848], [2.194, 3.106, 10.738], [0.857, 8.558, 4.961], [4.976, 1.107, 9.584], [8.3, 5.937, 9.885], [3.017, 10.412, 5.032]], "Si": [[9.334, 12.74, 3.435], [10.584, 1.322, 12.651], [10.569, 3.915, 9.81], [5.724, 11.374, 11.59], [6.425, 0.521, 6.018], [5.153, 7.716, 2.567], [7.52, 11.818, 0.38], [6.948, 1.144, 0.954], [9.447, 9.115, 2.283], [3.119, 8.883, 11.641], [4.915, 1.769, 12.751], [3.081, 1.251, 1.284], [9.236, 2.507, 8.548], [0.192, 10.676, 0.015], [10.884, 1.363, 2.185], [12.176, 9.863, 10.758], [10.702, 8.103, 4.091], [0.208, 1.74, 3.09], [1.089, 7.317, 2.11], [3.112, 4.164, 2.756], [11.082, 0.009, 6.671], [4.096, 5.424, 12.229], [9.048, 5.228, 10.964], [6.879, 8.146, 12.351], [8.159, 1.408, 4.789], [7.646, 3.923, 7.657], [3.846, 10.693, 0.038], [10.505, 3.791, 4.957], [4.894, 7.391, 11.331], [12.243, 10.951, 3.42], [12.006, 2.767, 11.34], [4.567, 0.446, 10.843], [0.292, 4.179, 0.055], [5.758, 9.653, 5.61], [10.939, 5.559, 8.113], [6.095, 5.618, 7.986], [1.426, 7.602, 12.647], [7.838, 6.439, 5.11], [5.655, 5.794, 5.665], [12.216, 7.682, 11.565], [7.408, 7.898, 1.77], [5.899, 10.86, 3.526], [9.922, 1.974, 6.302], [4.683, 5.53, 1.676], [1.709, 6.152, 9.436], [4.266, 9.815, 2.144], [4.622, 7.718, 4.872], [6.419, 10.356, 9.572], [4.927, 10.435, 7.732], [9.82, 11.911, 12.645], [7.613, 2.55, 2.769], [8.945, 8.4, 11.294], [8.443, 11.526, 9.341], [10.257, 6.709, 12.321], [1.184, 2.133, 10.19], [9.849, 3.391, 2.641], [9.926, 9.386, 5.847], [5.42, 3.703, 11.54], [1.826, 5.509, 11.718], [6.827, 4.532, 1.814], [11.082, 10.67, 1.35], [0.08, 8.729, 3.694], [0.4, 5.171, 7.768], [8.148, 0.992, 9.937], [10.202, 5.592, 1.679], [12.489, 5.462, 1.96], [8.235, 6.071, 2.815], [7.78, 8.586, 6.068], [0.486, 12.506, 6.334], [3.029, 11.897, 4.914], [8.382, 1.959, 12.14], [1.536, 2.912, 1.53], [0.875, 2.881, 7.963], [0.989, 12.568, 4.016], [2.258, 0.094, 10.719], [5.894, 2.518, 6.999], [2.04, 12.234, 0.133], [9.246, 5.1, 6.393], [8.025, 10.981, 2.54], [4.683, 3.672, 5.377], [5.02, 0.043, 4.263], [9.926, 10.49, 10.842], [7.55, 4.131, 12.353], [3.923, 2.041, 3.58], [10.502, 11.418, 4.945]]}}, "run_times": ["melt and quenches on learned NEPs in LAMMPS, and an anneal on PET-MAD-S 1.6, 6 runs (129 to 130 atoms): 7,398 to 7,443 s each on 4 vCPUs (AMD EPYC).", "r²SCAN+rVV10 relaxation in VASP, 6 runs (129 to 130 atoms): 359 to 865 s each on 16 vCPUs (AMD EPYC).", "r²SCAN response to a field in VASP, with no result, 3 runs: 74 to 80 s each on 16 vCPUs (AMD EPYC).", "r²SCAN+rVV10 elastic constants in VASP, 6 runs (129 to 130 atoms): 526 to 1,312 s each on 16 vCPUs (AMD EPYC, Intel Xeon).", "HSE06 levels in VASP, 4 runs (129 to 130 atoms): 65 to 502 s each on 16 vCPUs (AMD EPYC, Intel Xeon).", "r²SCAN optical spectrum in VASP, 4 runs (129 to 130 atoms): 290 to 882 s each on 16 vCPUs (AMD EPYC).", "r²SCAN response to a field in VASP (130 atoms): 1,508 s on 16 vCPUs (AMD EPYC).", "r²SCAN+rVV10 force constants in VASP (130 atoms): 633 s on 16 vCPUs (AMD EPYC)."]}